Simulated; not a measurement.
{"formula": "MgZr5Ir6", "space_group": "Immm", "property": "electric field gradients and quadrupole couplings", "method": {"name": "r²SCAN", "program": "dft", "known_error": "These runs use's own PAW data, which differ from the ground state's."}, "notes": ["The gradients are for atoms at rest. Vzz is the tensor's principal value of largest size. A coupling is the size of eQVzz/h, for the isotope's tabulated quadrupole moment Q (Stone, IAEA, INDC(NDS)-0833, 2021). A site's number counts its element's sites in the structure's order.", "Spin–orbit coupling is left out, which can move the gradients at and beside Ir. In our tests it moved some heavy elements' by next to nothing, and Bi's in Bi₂Se₃ by over half."], "caution": "Some of these results are doubtful; see the notes after them.", "values": {"sites": {"Mg": {"Vzz_1e21_V_per_m2": -0.24, "asymmetry": 0.11, "isotope": "25Mg", "quadrupole_coupling_size_MHz": 1.14, "highest_NQR_line_MHz": 0.341}, "Zr1": {"Vzz_1e21_V_per_m2": 2.05, "asymmetry": 0.05, "isotope": "91Zr", "quadrupole_coupling_size_MHz": 8.74, "highest_NQR_line_MHz": 2.62}, "Zr2": {"Vzz_1e21_V_per_m2": -3.49, "asymmetry": 0.51, "isotope": "91Zr", "quadrupole_coupling_size_MHz": 14.9, "highest_NQR_line_MHz": 4.26}, "Zr3": {"Vzz_1e21_V_per_m2": -2.81, "asymmetry": 0.11, "isotope": "91Zr", "quadrupole_coupling_size_MHz": 12.0, "highest_NQR_line_MHz": 3.58}, "Ir1": {"Vzz_1e21_V_per_m2": -1.78, "asymmetry": 0.33, "Vzz_axis": "along a", "isotope": "191Ir", "quadrupole_coupling_size_MHz": 35.2, "highest_NQR_line_MHz": 17.9}, "Ir2": {"Vzz_1e21_V_per_m2": 7.03, "asymmetry": 0.03, "Vzz_axis": "at 52° to its shortest bond (to Zr)", "isotope": "191Ir", "quadrupole_coupling_size_MHz": 139, "highest_NQR_line_MHz": 69.3}}}, "structure": {"cell": {"a": 4.401, "b": 7.13, "c": 13.203}, "sites": [["Mg", "2a", 0, 0, 0], ["Zr", "2d", 0.5, 0, 0.5], ["Zr", "4i", 0, 0, 0.3372], ["Zr", "4j", 0.5, 0, 0.1634], ["Ir", "4h", 0, 0.2569, 0.5], ["Ir", "8l", 0, 0.2445, 0.1678]], "relaxed_in": "r²SCAN", "starting_structure": "a calculated one from the Alexandria database"}, "ground_state": {"method": "r²SCAN", "program": "dft", "energy_above_hull_meV_per_atom": 72, "magnetic_order": "none"}, "notes_on_the_results": {"notes": ["At Ir1, a coarser mesh of k-points changes the gradient by 8%.", "By Löwdin's projections in the DFT code, Ir1's d orbitals hold 8.10 electrons, and dxy + dx²−y² − (dxz + dyz)/2 − dz² is −0.01, with z along the axis of Vzz; Ir2's d orbitals hold 8.06 electrons, and dxy + dx²−y² − (dxz + dyz)/2 − dz² is −0.09, with z along the axis of Vzz. These counts move charge from anions to cations, so they compare only between sites with like neighbours, and to about 0.03 electron. A positive imbalance makes Vzz more positive, but uneven p orbitals, which aren't counted, often outweigh it.", "The gradient at Ir1 and Ir2 is less sure than the known error says.", "At Mg, Zr1, Zr2 and Zr3, a coarser mesh of k-points may change the gradient by up to a quarter, or by 0.04 × 10²¹ V/m² where it is small."]}, "run_times": {"this_property": ["r²SCAN single point with electric field gradients (12 atoms, 960 k-points): 69 s on 4 vCPUs (Intel Xeon).", "r²SCAN single point with electric field gradients on a coarser k-mesh as a check (12 atoms, 480 k-points): 52 s on 4 vCPUs (Intel Xeon).", "r²SCAN single point (12 atoms, 480 k-points): 22 s on 16 vCPUs (Intel Xeon).", "Together these used 14 vCPU-minutes."]}}